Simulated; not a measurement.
{"formula": "Ca4CuIn12", "space_group": "Im-3m", "property": "Bader charges", "method": {"name": "r²SCAN, with Bader's analysis of the density", "program": "our DFT code", "known_error": "In our tests on over 100 crystals, our DFT code's and VASP's mean charges of an element differed by 0.01 e in the median, and by about 0.3 e at most, in perchlorates, where our DFT code's match a calculation with all the electrons."}, "notes": ["A Bader charge is not an oxidation state: in a salt it's usually smaller, and in an alloy it also counts how the atoms share the space.", "Our own script averages the atoms' charges, and gives any maximum of the density on a bond between two like atoms of a non-metal or metalloid to those atoms.", "Electrons between the atoms, as in an electride, count as an atom's unless the density has a maximum there."], "values": {"mean_charges_e": {"Ca": 1.32, "Cu": -0.42, "In": -0.4}, "mean_basin_volumes_Å3": {"Ca": 15.0, "Cu": 17.3, "In": 29.0}}, "structure": {"cell": {"a": 9.473}, "sites": [["Ca", "8c", 0.25, 0.25, 0.25], ["Cu", "2a", 0, 0, 0], ["In", "12d", 0.25, 0, 0.5], ["In", "12e", 0.2796, 0, 0]], "relaxed_in": "r²SCAN", "starting_structure": "a calculated one from the Alexandria database"}, "ground_state": {"method": "r²SCAN", "program": "our DFT code", "energy_above_hull_meV_per_atom": 54, "magnetic_order": "none"}, "run_times": {"this_property": ["Our DFT code, r²SCAN single point with Bader charges (17 atoms, 8×8×8 k-mesh): 16 s on 16 vCPUs (AMD EPYC)."]}}